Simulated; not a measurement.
{"formula": "Sr2CuRhO6", "space_group": "I4/m", "property": "orbital make-up of the electronic states", "method": {"name": "r²SCAN, with Löwdin's projections of the states", "program": "our DFT code", "known_error": "In our tests on 61 crystals, our DFT code and VASP agreed within 0.05 eV on a centre and 1 point on a share nine times in ten, but another choice of orbitals often changes a share by 10 to 60% of itself, and typically moves a centre by 0.1 eV, or by 0.3 for an early metal's d and 0.7 for a metal's p."}, "notes": ["Our DFT code projects the states on free atoms' orbitals, made orthogonal by Löwdin's method, and our own script averages over energy, so counts and shares are approximate.", "A shell's centre is the mean energy of the middle 80% of its filled states, over all its element's atoms, and its marks are the means around their 10% and 90% points. Its count includes its share of the bonds, so a formally empty shell has one too.", "What a shell has below the lowest energy that is counted, as in the 2s bands of N, O and F, is left out, so its count can be short.", "Energies are from the Fermi level, and states are counted down to −12 eV. A shell may have gaps between its marks, so its centre is a mean and needn't be a level. Weight in a distant band can pull a mark far out, and the centre too.", "Densities of states are of both spins, and are converged to about 5%, except beside narrow peaks and in dips. Those at the Fermi level are averaged over about 0.1 eV, so beside a steep edge they take in its tail.", "The rest of the states lies in shells that aren't named, such as most elements' outer s, or in no orbital, as between the atoms. Most metals' empty p shells aren't projected on, so their neighbours' counts and shares take in part of that weight.", "The empty d shell of Sr is projected on for the shares, and not for the counts.", "The d shell of Sr is wide enough to take in part of the neighbours' states, so its weight at the Fermi level can be too high.", "The remaining notes are on the crystal's structure and ground state.", "Without a U, r²SCAN can turn an insulating oxide or halide with moments into a metal.", "r²SCAN can give a metal moments that are too large, or that the real one lacks, and can choose the wrong order."], "caution": "The crystal's structure or ground state is in some doubt; see the notes after the results.", "structure": {"cell": {"a": 5.428, "c": 8.123}, "sites": [["Sr", "4d", 0, 0.5, 0.25], ["Cu", "2a", 0, 0, 0], ["Rh", "2b", 0, 0, 0.5], ["O", "4e", 0, 0, 0.2603], ["O", "8h", 0.203, 0.3005, 0]], "relaxed_in": "r²SCAN", "starting_structure": "a calculated one from the Alexandria database"}, "values": {"filled_shells": {"Cu 3d": {"electrons_per_atom": 9.1, "centre_eV": -3.03, "lower_mark_eV": -5.1, "upper_mark_eV": -1.0}, "Rh 4d": {"electrons_per_atom": 6.6, "centre_eV": -4.87, "lower_mark_eV": -6.7, "upper_mark_eV": -1.0}, "O 2p": {"electrons_per_atom": 5.0, "centre_eV": -2.85, "lower_mark_eV": -5.9, "upper_mark_eV": -0.9}}, "states_at_the_fermi_level_per_eV_per_atom": 0.2, "mean_states_per_eV_per_atom_in_ranges_from_the_fermi_level": {"−1.5 to 0 eV": 0.75, "−0.3 to 0 eV": 0.15, "0 to 0.3 eV": 0.35, "0 to 1.5 eV": 0.27}, "shares_at_the_fermi_level_percent": {"O 2p": 42, "Rh 4d": 33, "Cu 3d": 17, "Sr 4d": 3, "the rest": 5}, "states_at_the_fermi_level_per_eV_per_atom_of_its_element": {"Sr 4d": 0.029, "Cu 3d": 0.34, "Rh 4d": 0.68, "O 2p": 0.14}}, "ground_state": {"method": "r²SCAN", "program": "our DFT code", "energy_above_hull_meV_per_atom": 25, "magnetic_order": "ferromagnetic"}, "notes_on_the_results": {"notes": ["Within 1.5 eV of the Fermi level the density of states, per eV and atom and averaged over about 0.1 eV, is highest (1.47) at −0.90 eV. It stays above half of that from −2.33 to −0.68 eV, which reaches beyond those 1.5 eV. Within 1.5 eV of the Fermi level it is lowest (0.000) at the upper end of that range.", "The remaining notes are on the crystal's structure and ground state.", "The crystal's relaxation began in space group C2/m with 10 atoms in the primitive cell, and ended within 0.03 Å of the higher symmetry of space group I4/m.", "The ground state leaves out spin–orbit coupling, which is strong on Rh, and can change or remove the moments, and with them the order and any gap."]}, "run_times": {"this_property": ["Our DFT code, r²SCAN single point with density of states, 2 runs (20 atoms, 245 k-points, 1,152-point k-mesh for the density of states, spin-polarised): 2.4 to 4.8 min each on 16 vCPUs.", "Of these, the runs added for the analysis of the shells (methods run: r²SCAN) used 77 vCPU-minutes.", "Of these, the runs added for the analysis of the Fermi level (methods run: r²SCAN) used 38 vCPU-minutes.", "A calculation may also rest on runs that weren't added for it."]}}